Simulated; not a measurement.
{"guest": "Hf", "face": "Ir(111)", "about": "Hf in place of Ir, from the face inwards. That bears on whether it gathers at the face of a growing film of Ir, or is buried in it. The face was cut from the crystal with a = 3.86 Å.", "method": "Plane-wave PAW DFT in VASP 6.6.1, with its usual datasets at 450 eV. rev-vdW-DF2 made the structures, from the proposals of the learned potential PET-MAD. RPBE, BEEF-vdW and r²SCAN+rVV10 are single points on those, with all lengths scaled to each one's own lattice. The face is an ideal one, in a small cell with no other defect, and energies are electronic unless they say otherwise. The slab is Ir54, 11.1 Å thick with its lowest 18 atoms held, in a cell of 0.58 nm² by 24.6 Å. Its k-mesh is 3×3 for structures and 4×4 shifted for energies, which are extrapolated from a Gaussian smearing of 0.2 eV, and have a dipole correction. The slab's runs have no spin, and each state was tested for a magnet from one start in rev-vdW-DF2. Against rev-vdW-DF2's, lengths are +0.7% in RPBE, +0.6% in BEEF-vdW, -0.4% in r²SCAN+rVV10. The guest is counted from solid Hf, and the atom that it replaces from solid Ir.", "search": "One Ir atom was replaced in each of 3 of its planes. At each site, PET-MAD relaxed 32 starts up to 1.5 Å off the site, and DFT the lowest one or two that stayed within 2.4 Å of it and left the other atoms on theirs. Any structure in which whole planes of the film had slid was set aside, even if lower, since these values are for the unfaulted film. The guest may be lower between the atoms, on top of the face, or where a neighbour has filled the site, none of which is sought here, and nor is any barrier.", "known_errors": ["Our check against measurements, mostly quoted ones, had only lone atoms in pure metals, with no halogen and only two on a lattice site. It added the interstitials' zero-point energies. For the deepest H's energy against the enthalpy of solution in the bulk, in 14 cases (H), rev-vdW-DF2 was off by a mean 0.11 eV (24% of their mean size), and by 21% in the changes between them, which met our mark. The first figure is 42% in RPBE, 52% in BEEF-vdW and 23% in r²SCAN+rVV10. For the face's state against the deepest, beside the enthalpy of segregation, in 15 cases (C, S, Si and H), rev-vdW-DF2 was off by a mean 0.29 eV (23% of their mean size), and by 56% in the changes between them, which missed our mark. The first figure is 25% in RPBE, 25% in BEEF-vdW and 30% in r²SCAN+rVV10. Those on a lattice site were off by 0.70 eV (50%) and 0.75 eV (79%), against measurements that we had marked beforehand as weak.", "In random samples, the differences between a case's states and tops moved by a mean 0.01 eV (1% of their mean size) and at most 0.10 eV, in 174 cases, with two more k-points each way in rev-vdW-DF2. Lone atoms' formation energies then moved by a mean 0.01 eV (1% of their mean size) and at most 0.14 eV, in 171 cases. The Bader charges' grid wasn't tested.", "Our DFT code, a second code with its own datasets, differed on the energies between states and tops by a mean 0.02 eV (1% of their mean size) and at most 0.14 eV, in 122 cases, and in r²SCAN+rVV10 by a mean 0.02 eV (1% of their mean size) and at most 0.15 eV, in 122 cases. It didn't repeat the formation energies.", "On lattice sites, a larger slab moved those differences in rev-vdW-DF2 by a mean 0.11 eV (13% of their mean size) and at most 0.53 eV, in 18 cases, and the formation energies by a mean 0.09 eV (5% of their mean size) and at most 0.59 eV, in 20 cases.", "Between the atoms, a larger slab moved those differences in rev-vdW-DF2 by a mean 0.08 eV (4% of their mean size) and at most 0.37 eV, in 9 cases, and the formation energies by a mean 0.05 eV (4% of their mean size) and at most 0.20 eV, in 9 cases.", "With three times the starts, on the same potential, 1 of 119 states and 1 of 15 tops were new or over 0.05 eV lower."], "sites": [{"site_under_the_outermost_atoms_Å": 0.0, "the_guest_lies": "in the site", "formation_energy_eV": {"rev-vdW-DF2": -2.84, "RPBE": -2.65, "BEEF-vdW": -2.67, "r²SCAN+rVV10": -3.05, "range": "0.40 eV, 14% of their mean size", "signs": "agree"}, "energy_over_that_at_4.4_Å_eV": {"rev-vdW-DF2": -0.37, "RPBE": -0.3, "BEEF-vdW": -0.23, "r²SCAN+rVV10": -0.36, "range": "0.14 eV, 44% of their mean size", "signs": "agree"}, "in_rev-vdW-DF2": {"move_off_the_site_Å": 0.25, "height_over_the_clean_face's_outermost_atoms_Å": 0.25, "nearest_neighbours_Å": {"Ir": [2.77, 2.77, 2.77, 2.77, 2.77, 2.77, 2.86, 2.86, 2.86]}, "bader_charge_e": 1.64, "largest_move_of_a_film_atom_Å": 0.04, "it_and_its_neighbours_Å": "Hf 0.00 0.00 0.25; Ir -1.39 -2.38 0.00; Ir 1.39 -2.38 0.00; Ir -1.36 2.39 0.00; Ir 1.36 2.39 0.00; Ir 2.76 -0.02 0.00; Ir -2.76 -0.02 0.00; Ir -1.35 0.78 -2.14; Ir 0.00 -1.56 -2.14; Ir 1.35 0.78 -2.14"}}, {"site_under_the_outermost_atoms_Å": 2.2, "the_guest_lies": "in the site", "formation_energy_eV": {"rev-vdW-DF2": -3.14, "RPBE": -3.02, "BEEF-vdW": -3.11, "r²SCAN+rVV10": -3.44, "range": "0.42 eV, 13% of their mean size", "signs": "agree"}, "energy_over_that_at_4.4_Å_eV": {"rev-vdW-DF2": -0.66, "RPBE": -0.67, "BEEF-vdW": -0.67, "r²SCAN+rVV10": -0.75, "range": "0.09 eV, 13% of their mean size", "signs": "agree"}, "in_rev-vdW-DF2": {"move_off_the_site_Å": 0.09, "height_over_the_clean_face's_outermost_atoms_Å": -2.09, "nearest_neighbours_Å": {"Ir": [2.7, 2.7, 2.7, 2.72, 2.72, 2.72, 2.72, 2.72, 2.72, 2.81, 2.81, 2.81]}, "bader_charge_e": 1.67, "largest_move_of_a_film_atom_Å": 0.09, "it_and_its_neighbours_Å": "Hf 0.00 0.00 -2.09; Ir 1.38 -0.80 0.08; Ir -1.38 -0.80 0.08; Ir 0.00 1.59 0.08; Ir 1.36 2.35 -2.17; Ir -2.72 0.00 -2.17; Ir -1.36 -2.35 -2.17; Ir 1.35 -2.35 -2.17; Ir -1.36 2.35 -2.17; Ir 2.72 0.00 -2.17; Ir -1.37 0.79 -4.42; Ir 1.37 0.79 -4.42; Ir 0.00 -1.58 -4.42"}}, {"site_under_the_outermost_atoms_Å": 4.4, "the_guest_lies": "in the site", "formation_energy_eV": {"rev-vdW-DF2": -2.48, "RPBE": -2.35, "BEEF-vdW": -2.44, "r²SCAN+rVV10": -2.69, "range": "0.34 eV, 14% of their mean size", "signs": "agree"}, "in_rev-vdW-DF2": {"move_off_the_site_Å": 0.03, "height_over_the_clean_face's_outermost_atoms_Å": -4.37, "nearest_neighbours_Å": {"Ir": [2.72, 2.72, 2.72, 2.72, 2.72, 2.72, 2.76, 2.77, 2.77, 2.77, 2.77, 2.77]}, "bader_charge_e": 1.64, "largest_move_of_a_film_atom_Å": 0.08, "it_and_its_neighbours_Å": "Hf 0.00 0.00 -4.37; Ir -2.72 0.00 -4.38; Ir -1.36 2.36 -4.38; Ir -1.36 -2.36 -4.37; Ir 2.72 0.00 -4.37; Ir 1.36 -2.36 -4.37; Ir 1.36 2.36 -4.38; Ir 1.37 -0.79 -2.10; Ir 0.00 1.58 -2.10; Ir -1.37 -0.79 -2.10; Ir 1.37 0.79 -6.64; Ir -1.37 0.79 -6.64; Ir 0.00 -1.59 -6.64"}}], "run_times": ["rev-vdW-DF2 single points on a crystal at several volumes in VASP, 2 runs (1 to 2 atoms): 280 to 359 s each on 16 vCPUs (AMD EPYC, Intel Xeon).", "RPBE single points on a crystal at several volumes in VASP, 2 runs (1 to 2 atoms): 35 to 37 s each on 16 vCPUs (AMD EPYC).", "BEEF-vdW single points on a crystal at several volumes in VASP, 2 runs (1 to 2 atoms): 226 to 448 s each on 16 vCPUs (AMD EPYC, Intel Xeon).", "r²SCAN+rVV10 single points on a crystal at several volumes in VASP, 2 runs (1 to 2 atoms): 80 to 334 s each on 16 vCPUs (AMD EPYC, Intel Xeon).", "a search with the learned potential PET-MAD, 4 runs (54 atoms): 43 to 113 s each on 16 vCPUs (AMD EPYC, Intel Xeon).", "rev-vdW-DF2 relaxation of a slab in VASP, with the learned potential PET-MAD choosing the steps, 5 runs (54 atoms): 673 to 1,356 s each on 16 vCPUs (AMD EPYC, Intel Xeon).", "rev-vdW-DF2 single point on a slab in VASP, with Bader's charges by critic2, 4 runs (54 atoms): 440 to 756 s each on 16 vCPUs (AMD EPYC, Intel Xeon).", "RPBE, BEEF-vdW and r²SCAN+rVV10 single points on a slab in VASP, 4 runs (54 atoms): 1,886 to 4,131 s each on 16 vCPUs (AMD EPYC).", "rev-vdW-DF2 test for spin in VASP, 4 runs (54 atoms): 1,408 to 7,139 s each on 16 vCPUs (AMD EPYC, Intel Xeon)."]}